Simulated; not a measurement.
{"formula": "KPbBiSe3", "space_group": "P2_1/m", "property": "effective masses", "method": {"name": "r²SCAN+rVV10 without spin–orbit coupling or phonons, as the bare bands' conductivity masses, averaged over each edge's carriers at 300 K", "program": "The DFT code and BoltzTraP2 26.3.1", "known_error": "Without spin–orbit coupling, masses in compounds of Tl, Pb, Bi, Po or At can be far off, and in our tests on two lead chalcogenides were about four times the measured ones or more."}, "notes": ["A carrier's mass is the harmonic mean over directions.", "The distance to the next band is the least at one k-point, among the states within 0.1 eV of the edge.", "Spin–orbit coupling on its heavy atoms can change the masses markedly.", "Coordinates of k are in the reciprocal axes of the conventional cell.", "The remaining notes are on the crystal's structure and ground state.", "The ground state's two gaps alone don't show whether spin–orbit coupling has inverted the bands.", "Without spin–orbit coupling, the gap in r²SCAN+rVV10 of a compound of Pb, Bi or Po can be far wider than the real one, as it is in PbTe and Bi₂Te₃.", "With spin–orbit coupling a gap in r²SCAN+rVV10 is usually too narrow, unless the bands are inverted, so it needn't be nearer the real one than the gap without."], "structure": {"cell": {"a": 7.968, "b": 4.275, "c": 10.51, "beta": 92.93}, "sites": [["K", "2e", 0.0828, 0.25, 0.1685], ["Pb", "2e", 0.7491, 0.25, 0.4943], ["Bi", "2e", 0.4171, 0.25, 0.8331], ["Se", "2e", 0.113, 0.25, 0.6605], ["Se", "2e", 0.4417, 0.25, 0.326], ["Se", "2e", 0.7193, 0.25, 0.0082]], "relaxed_in": "r²SCAN+rVV10", "starting_structure": "a calculated one from the Alexandria database"}, "values": {"electron_mass_mₑ": 0.24, "electron_masses_by_direction_mₑ": {"along b": 0.15, "at 15° from [101]": 0.2, "at 21° from a": 1.8}, "electron_density_of_states_mass_mₑ": 0.44, "effective_density_of_conduction_states_at_300_K_per_cm3": 7.2e+18, "conduction_bottom_at": "zone-boundary point k = (0, 0, 0.5)", "distance_to_the_next_conduction_band_eV": 0.66, "hole_mass_mₑ": 1.0, "hole_masses_by_direction_mₑ": {"at 6° from the normal to the ab plane": 0.72, "along b": 1.1, "at 6° from a": 1.4}, "hole_density_of_states_mass_mₑ": 1.5, "effective_density_of_valence_states_at_300_K_per_cm3": 4.4e+19, "valence_top_at": "near k = (0.05, 0, 0.12)", "distance_to_the_next_valence_band_eV": 0.07}, "ground_state": {"method": "r²SCAN+rVV10", "program": "dft", "energy_above_hull_meV_per_atom": 8, "magnetic_order": "none"}, "run_times": {"this_property": ["r²SCAN+rVV10 single point with band energies, 6 runs (12 atoms, 30 k-points): from 7 s (bands at 46 k-points) to 65 s (bands at 320 k-points) on 16 vCPUs (Intel Xeon), summing to 3.5 min.", "r²SCAN+rVV10 single point with band energies (12 atoms, 30 k-points, bands at 1 k-point): 5 s on 4 vCPUs (AMD EPYC).", "BoltzTraP2, band interpolation and Boltzmann transport (12 atoms, 4 bands, 785 irreducible k-points): 19 s on 4 vCPUs (Intel Xeon).", "Together these used 58 vCPU-minutes."]}}